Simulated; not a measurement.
{"formula": "LaAu4Ga", "space_group": "Cmcm", "property": "optical response and colour of a metal", "method": {"name": "r²SCAN", "program": "dft", "known_error": "In our tests on 21 metals, its reflectance near 633 nm missed the measured one by 4 percentage points in the median, but by 19 to 28 in copper, TiN and AuAl₂, and in an earlier test by 38 in VN."}, "notes": ["The spectrum is that of independent particles, without local fields or spin–orbit coupling. The free electrons' damping isn't calculated, but taken as 0.1 eV. The transitions between bands are smeared by 0.1 eV, and their lifetimes, which would smooth peaks and dips, are left out.", "A reflectance is a flat surface's at normal incidence, and the colour is that of its mirror reflection in daylight. They and ε are means over polarisations. The film is free-standing and has that mean ε, and the sunlight is AM1.5G. The sphere is far smaller than the wavelength, and a value for a range is a mean over photon energy.", "r²SCAN puts the filled d bands of Au too high, so any transitions from them begin too low, in a true metal by some tenths of an eV. r²SCAN misplaces the f levels of La, so the transitions from or to them are unreliable.", "The lowest plasmon is taken as the first energy at which ε₁ rises through zero with an ε₂ under 2, or under 5 if that zero is sharp. The strongest peak of energy loss can lie far higher. Over 8 eV ε₁ often grazes zero, so the plasmon can be many eV wide, and another zero could have counted. Its energy hasn't been tested against measurement."], "values": {"unscreened_plasma_energy_of_free_electrons_eV": 4.6, "least_unscreened_plasma_energy_over_polarisations_eV": 3.5, "polarisation_of_plasmon_and_onset": "along a", "lowest_plasmon_eV": 11.74, "interband_onset_eV": null, "reflectance_percent": {"450 nm": 50, "550 nm": 62, "633 nm": 68, "650 nm": 68}, "permittivity_at_633_nm": {"ε1": -11, "ε2": 15}, "interband_ε2": {"0.5 eV": 90, "0.75 eV": 59, "1 eV": 50, "1.25 eV": 33, "1.5 eV": 25, "2 eV": 14, "3 eV": 7.9, "5 eV": 7.8}, "plasmonic_quality_−ε1/ε2_at_633_nm": 0.77, "colour_CIELAB": {"L*": 83, "a*": 0, "b*": 12, "C*": 12}, "sunlight_absorbed_by_an_opaque_piece_percent": 33, "daylight_through_a_10_nm_film_percent": 33, "width_of_hyperbolic_range_eV": 0.0, "absorption_of_a_small_sphere_in_water_um2_per_um3": {"400 to 700 nm": 25, "700 to 1350 nm": 3.9}, "mean_interband_ε2_from_800_to_2500_nm": 48}, "structure": {"cell": {"a": 4.345, "b": 16.395, "c": 6.918}, "sites": [["La", "4c", 0, 0.3841, 0.25], ["Au", "4a", 0, 0, 0], ["Au", "4c", 0, 0.5714, 0.25], ["Au", "8f", 0, 0.1726, 0.0507], ["Ga", "4c", 0, 0.7349, 0.25]], "relaxed_in": "r²SCAN", "starting_structure": "a calculated one from the Alexandria database"}, "ground_state": {"method": "r²SCAN", "program": "dft", "energy_above_hull_meV_per_atom": 80, "magnetic_order": "none"}, "notes_on_the_results": {"notes": ["The free electrons' plasma energy is 4.60 eV (5.4 along a, 3.5 along b and 4.6 along c). The plasmon is given for light polarised along a, where the crystal conducts best. With the transitions between bands, the lowest plasmon lies at 11.74 eV, where that polarisation's ε₁ rises through zero and ε₂, with the free electrons' part, is 1.4.", "For light polarised along a, the ε₂ of the transitions between bands is already over 1 at 0.3 eV, the lowest energy that is looked at, so no onset is given. A clear window, in which it stays under 1 just above the plasmon, is looked for only where the plasmon lies under 5 eV.", "At 633 nm, depending on the polarisation, it reflects 69% along a, 65% along b and 69% along c, a contrast of 4 points.", "The absorption of a small sphere of it in water has no strong, clear peak between 0.5 and 5 eV, but rises to 58 μm² per μm³ by 5 eV. The sphere's plasmon needs ε₁ near −3.5 and a small ε₂.", "From 3.38 eV to 5.23 eV, ε₁ is negative for one polarisation and positive for another. But to count as hyperbolic it has to be larger in size than ε₂ in both, and no such range is 0.05 eV wide. Within that stretch it comes nearest at 3.56 eV, where ε is −1.7 + 8.0i along a, 0.05 + 8.0i along b and 0.81 + 7.5i along c."]}, "run_times": {"this_property": ["r²SCAN single point with independent-particle optics (12 atoms, 320 k-points, 80-point k-mesh for the optics, 197 bands, k·p interpolation between the k-points): 4.3 min on 4 vCPUs (Intel Xeon)."]}}